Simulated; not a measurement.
{"reaction": "SiBr4 + H2O → SiBr3(OH) + HBr", "what": "Exchange of Br in silicon tetrabromide with H2O, in the gas", "ligands": {"OH": "hydroxo"}, "about": "Each species is calculated as one uncharged molecule in vacuum, in its lowest form found, whatever its form in a real solid, liquid or vapour. Molecules are chosen to fill series, and some have never been made.", "series": ["Exchange of Br in MBr4 with H2O, in the gas", "Exchange of X in SiX4 with H2O, in the gas", "Exchange of Br in SiBr4 with a co-reactant, in the gas"], "method": {"program": "The DFT code, in Gaussian basis sets, with all electrons and scalar relativity (X2C).", "structures": "Shapes, conformers and spins were searched with the learned potential OrbMol-v2. The lowest few of each spin were then relaxed in PBE0-D3(BJ), which also gave the harmonic vibrations. That used x2c-TZVPPall on C and H, and the energies' basis on other atoms.", "energies": "Single points on those structures, each with a search for lower electronic states, in x2c-TZVPPall (quadruple zeta from K on) with added diffuse functions, and with no counterpoise correction. Open shells are unrestricted, and so is a singlet where that lowers it. Each species has the spin that is lowest in ωB97M-V, which is the main method. ωB97M(2) is a double hybrid.", "CCSD(T)": "On restricted Hartree–Fock orbitals, in x2c-TZVPPall, plus MP2's change on going to x2c-QZVPPall with added diffuse functions. Hf to Hg instead have cc-pwCVTZ-PP and cc-pwCVQZ-PP, with core potentials. The valence is correlated, with any shells just under it, and the rest is frozen. It isn't extrapolated to a complete basis.", "thermal_terms": "An ideal gas at 1 bar, of rigid rotors with PBE0-D3(BJ)'s unscaled harmonic vibrations. The entropy of modes under about 100 cm⁻¹ is damped by Grimme's formula. Only one conformer counts, so entropies and free energies of floppy molecules are rough. All the methods share these terms, and the spin–orbit shift.", "charges_and_bond_orders": "Intrinsic charges and spin populations come from the DFT code's own form of intrinsic atomic orbitals, and bond orders are Wiberg–Mayer indices in similar orbitals.", "spin_orbit_coupling": "Only degenerate radicals' first-order lowering is counted, from their PBE0 orbitals, or for a free atom from the DFT code's built-in PBE atom."}, "check_against_measurements": "On 30 measured exchange enthalpies (nearly all the mean, per ligand, of replacing all of a centre's halides, methyls or hydrides with HF or water), ωB97M-V is off by a mean of 5 kJ/mol (11%), and passes the marks that were set beforehand. Its changes between like molecules are 19% off, and 58 of the 58 clear ones have the right sign. The other methods' mean errors are PBE0-D3(BJ) 15% on 32, r²SCAN-D4 10% on 32, ωB97M(2) 9.7%, CCSD(T) 7.6%. Cases that the two ωB97M functionals were probably fitted to don't count for those.", "check_of_the_search": "Of 139 random reactions that were searched again, with 2.5 times the effort and other random starts, 0 of 263 species and 2 of 32 saddles came out over 4 kJ/mol lower. The largest fall in a barrier was 41 kJ/mol (13%). The reaction enthalpies moved by a mean of 0.1 kJ/mol (0.04%). That leaves out 1 whose repeat hadn't ended.", "products_less_reactants": {"enthalpy_at_298_K_kJ_per_mol": {"ωB97M-V": -23.7, "PBE0-D3(BJ)": -14.4, "r²SCAN-D4": -24.2, "ωB97M(2)": -21.4, "CCSD(T)": -23.9}, "agreement": "The 5 values agree on its sign. They span 10 kJ/mol, or 41% of ωB97M-V's.", "its_parts_kJ_per_mol": {"ωB97M-V electronic energy": -15.6, "spin–orbit shift": 0.0, "PBE0-D3(BJ) zero-point energy": -6.7, "heating to 298 K": -1.3}, "PBE0-D3(BJ)_entropy_at_298_K_J_per_mol_K": 21, "ωB97M-V_Gibbs_energy_at_1_bar_kJ_per_mol": {"298 K": -30, "500 K": -35, "700 K": -40}, "D3(BJ)_dispersion's_part_of_PBE0's_value_kJ_per_mol": 4.0}, "barrier": {"path": "One step, in the reactant's spin, in which one molecule of the co-reactant binds to the centre, and passes a hydrogen to the leaving ligand's donor atom. No other mechanism was searched, and one may be faster. Any complex of the two reactants isn't calculated here. Where a Lewis acid meets a base such as NH3 or H2O, the barrier from their complex can be higher by 100 kJ/mol or more.", "search": "It's the lowest found in 16 tries with the learned potential OrbMol-v2, refined in PBE0-D3(BJ). It was followed downhill to both sides in PBE0-D3(BJ) too.", "check_against_measurements": "This kind of step is unchecked, as the check had no such case. A check on 9 measured activation energies (of β-hydride elimination from alkyls of B, Al and Ga, and of the decay of SiH4, Si2H6 and GeH4) missed its marks, as only 5 gave a saddle in PBE0. With ωB97M-V added for such saddles, 9 of the same cases give one, and ωB97M-V is off by a mean of 10 kJ/mol (6.3%), and most on Si2H6, whose saddle lies under its products. Its changes between like molecules are 83% off, and too few are clear for a verdict.", "from_the_separate_reactants_to_the_saddle_without_tunnelling": {"enthalpy_at_298_K_kJ_per_mol": {"ωB97M-V": 77.8, "PBE0-D3(BJ)": 73.7, "r²SCAN-D4": 68.9, "ωB97M(2)": 83.8, "CCSD(T)": 85.8}, "agreement": "The 5 values agree on its sign. They span 17 kJ/mol, or 22% of ωB97M-V's.", "its_parts_kJ_per_mol": {"ωB97M-V electronic energy": 83.0, "spin–orbit shift": 0.0, "PBE0-D3(BJ) zero-point energy": 0.6, "heating to 298 K": -5.8}, "PBE0-D3(BJ)_entropy_at_298_K_J_per_mol_K": -137, "ωB97M-V_Gibbs_energy_at_1_bar_kJ_per_mol": {"298 K": 119, "500 K": 147, "700 K": 175}, "D3(BJ)_dispersion's_part_of_PBE0's_value_kJ_per_mol": -8.7}, "saddle_in_PBE0-D3(BJ)": {"imaginary_wavenumber_cm⁻¹": 222, "breaking": [{"bond": "O–H", "length_Å": 1.078, "order": 0.52}, {"bond": "Si–Br", "length_Å": 2.797, "order": 0.32}], "forming": [{"bond": "Br–H", "length_Å": 1.844, "order": 0.33}, {"bond": "Si–O", "length_Å": 1.763, "order": 0.54}], "moving_hydrogen's_intrinsic_charge_e": 0.35, "centre's_intrinsic_charge_e": 1.02, "atoms_Å": "Si 0.000 0.000 0.000; Br 0.723 -2.407 1.229; Br -0.152 1.616 -1.574; Br 0.817 1.080 1.710; Br -2.073 -0.699 0.077; O 1.166 -0.891 -0.978; H 1.246 -1.822 -0.440; H 1.111 -0.828 -1.942"}}, "rates": {"method": "Transition-state theory for this one path, with no tunnelling or recrossing, for a free precursor molecule in 100 Pa of the co-reactant. It's capped where the step or its reverse would outrun the collisions of hard spheres 5 Å across. Where the two bind by over about 90 kJ/mol, most of the precursor can be held as their complex, and reacts more slowly than this. It's the forward rate alone, in the high-pressure limit, so a small molecule at a reactor's pressure can be far slower, and a surface far faster. The rates aren't checked against measurements, and an error of 10 kJ/mol changes one 8-fold at 300 °C. The methods share their entropies, whose error can be tenfold too, and isn't in the spread.", "200 °C": {"log10_of_the_rate_per_s": {"ωB97M-V": -5.8, "PBE0-D3(BJ)": -5.4, "r²SCAN-D4": -4.8, "ωB97M(2)": -6.5, "CCSD(T)": -6.7}, "spread_across_methods_in_powers_of_ten": 1.9, "in_ωB97M-V": {"set_by": "the saddle", "ΔH_kJ_per_mol": 77, "log10_of_the_prefactor_of_exp(−ΔH/RT)_per_s": 2.7}}, "300 °C": {"log10_of_the_rate_per_s": {"ωB97M-V": -4.3, "PBE0-D3(BJ)": -3.9, "r²SCAN-D4": -3.5, "ωB97M(2)": -4.8, "CCSD(T)": -5.0}, "spread_across_methods_in_powers_of_ten": 1.5, "in_ωB97M-V": {"set_by": "the saddle", "ΔH_kJ_per_mol": 78, "log10_of_the_prefactor_of_exp(−ΔH/RT)_per_s": 2.8}}, "400 °C": {"log10_of_the_rate_per_s": {"ωB97M-V": -3.2, "PBE0-D3(BJ)": -2.8, "r²SCAN-D4": -2.5, "ωB97M(2)": -3.6, "CCSD(T)": -3.8}, "spread_across_methods_in_powers_of_ten": 1.3, "in_ωB97M-V": {"set_by": "the saddle", "ΔH_kJ_per_mol": 78, "log10_of_the_prefactor_of_exp(−ΔH/RT)_per_s": 2.9}}}, "species": [{"species": "SiBr4", "name": "silicon tetrabromide", "formula": "Br4Si", "spin": "singlet", "starts_relaxed": {"by the learned potential": 16, "by DFT, until clearly higher": 3}, "in_PBE0-D3(BJ)": {"bonds_to_the_centre": [{"ligand": "Br", "count": 4, "distances_Å": {"Si–Br": 2.192}, "bond_order": 0.93, "relaxed_force_constant_N_per_m": 240, "ligand's_intrinsic_charge_e": -0.21}], "angles_degrees": {"Br–Si–Br": [109, 110]}, "centre's_charge_e": {"intrinsic": 0.84, "Bader": 2.66}, "dipole_moment_D": 0.0, "highest_filled_level_eV": -8.65, "orbital_gap_eV": 6.9, "zero_point_energy_kJ_per_mol": 13.7, "entropy_at_298_K_J_per_mol_K": 375, "strongest_harmonic_infrared_bands_[cm⁻¹,km/mol]": [[133, 3], [494, 386]], "atoms_Å": "Si 0.000 0.000 0.000; Br 0.519 -2.128 0.085; Br 0.071 0.687 -2.080; Br 1.431 1.149 1.199; Br -2.022 0.291 0.794"}}, {"species": "H2O", "name": "water", "formula": "H2O", "smiles": "O", "spin": "singlet"}, {"species": "SiBr3(OH)", "name": "tribromo(hydroxy)silane", "formula": "HBr3OSi", "spin": "singlet", "starts_relaxed": {"by the learned potential": 24, "by DFT, until clearly higher": 3}, "in_PBE0-D3(BJ)": {"bonds_to_the_centre": [{"ligand": "Br", "count": 2, "distances_Å": {"Si–Br": 2.2}, "bond_order": 0.92, "relaxed_force_constant_N_per_m": 233, "ligand's_intrinsic_charge_e": -0.24}, {"ligand": "Br", "count": 1, "distances_Å": {"Si–Br": 2.183}, "bond_order": 0.95, "relaxed_force_constant_N_per_m": 251, "ligand's_intrinsic_charge_e": -0.22}, {"ligand": "OH", "count": 1, "distances_Å": {"Si–O": 1.621}, "bond_order": 0.8, "relaxed_force_constant_N_per_m": 506, "ligand's_intrinsic_charge_e": -0.42}], "angles_degrees": {"Br–Si–Br": [108, 110], "Br–Si–O": [106, 111]}, "centre's_charge_e": {"intrinsic": 1.13, "Bader": 2.86}, "dipole_moment_D": 1.4, "highest_filled_level_eV": -8.5, "orbital_gap_eV": 7.32, "zero_point_energy_kJ_per_mol": 47.8, "entropy_at_298_K_J_per_mol_K": 385, "strongest_harmonic_infrared_bands_[cm⁻¹,km/mol]": [[247, 42], [498, 354], [826, 273], [950, 51], [3911, 131]], "atoms_Å": "Si 0.000 0.000 0.000; Br -0.032 -1.997 -0.922; Br -1.988 0.392 0.857; Br 1.524 0.088 1.560; O 0.396 1.134 -1.088; H -0.170 1.237 -1.855"}}, {"species": "HBr", "name": "hydrogen bromide", "formula": "HBr", "smiles": "Br", "spin": "singlet"}], "run_times": ["search over shapes, conformers and spins, with the learned potential OrbMol-v2, 4 runs (2 to 6 atoms): 10 to 25 s each on 4 vCPUs (AMD EPYC).", "PBE0-D3(BJ) relaxations and vibrations, in the DFT code, 4 runs (2 to 6 atoms): 6 to 528 s each on 4 vCPUs (AMD EPYC).", "single points in four functionals, with PBE0's charges and bond orders, in the DFT code, 4 runs (2 to 6 atoms): 10 to 118 s each on 4 vCPUs (AMD EPYC).", "CCSD(T) in a triple-zeta basis, and MP2 in a quadruple-zeta one, in the DFT code, 3 runs (5 to 8 atoms): 39 to 155 s each on 16 vCPUs (AMD EPYC).", "CCSD(T) in a triple-zeta basis, and MP2 in a quadruple-zeta one, in the DFT code, 2 runs (2 to 3 atoms): 3 s each on 4 vCPUs (AMD EPYC).", "search for the saddle point, with the learned potential OrbMol-v2 (8 atoms): 86 s on 4 vCPUs (AMD EPYC).", "PBE0-D3(BJ) saddle search and vibrations, in the DFT code (8 atoms): 548 s on 8 vCPUs (AMD EPYC).", "single points in four functionals, with PBE0's charges and bond orders, in the DFT code (8 atoms): 100 s on 8 vCPUs (AMD EPYC)."]}